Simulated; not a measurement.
{"formula": "MgPtF6", "space_group": "R-3", "property": "lattice thermal conductivity", "of": {"temperature_K": 600}, "method": {"name": "the phonons' Boltzmann equation with three-phonon, four-phonon and isotope scattering, and wave-like tunnelling between branches, on forces from r²SCAN", "program": "The DFT code, phono3py 4.13 and FourPhonon 1.3, with our own scripts for the force constants", "known_error": "In our test of r²SCAN near 300 K on 7 crystals with such strongly damped phonons, it was typically a factor of 1.4 from the measured value, and mostly too low."}, "notes": ["The crystal is taken as perfectly ordered, and any mixing of its elements on one kind of site, as in a solid solution, would usually lower the conductivity, and greatly if their masses differ widely.", "The conductivity is a mean over directions, for the perfect lattice as it is at 0 K, whether or not that survives to this temperature.", "The force constants were fitted to the forces in 170 randomly displaced supercells, with Born charges found by perturbation theory with r²SCAN.", "The strongest bonds set the cubic forces' share, which says little of a loosely held atom.", "The carriers' medians are weighted by the heat that each mode carries, and that of the free path needn't be the product of the other two. These medians follow whichever modes still carry the heat, so more scattering can raise them.", "Branches are counted from the lowest at each wavevector.", "The phonons' mesh has 1,089 wavevectors, and a listed mode's share of the heat is that of all its equivalent wavevectors together. The modes nearest Γ also stand for the longer waves that the mesh misses, so their shares, and those of the lowest frequencies, depend on the mesh.", "Tunnelling between branches is in the conductivity, and is left out of the shares of the heat and of the medians.", "Wavevectors q are in the reciprocal axes of the conventional cell.", "The values leave out spin–orbit coupling.", "The remaining notes are on the crystal's structure and ground state.", "In our tests on compounds of Rh, Ir, Pd, Pt or Au with oxygen or a halogen, the gap in r²SCAN was typically 30 to 50% narrower than HSE06's, which may itself be too wide.", "With spin–orbit coupling a gap in r²SCAN is usually too narrow, so it needn't be nearer the real one than the gap without."], "caution": "Some of these results are doubtful; see the notes after them.", "values": {"conductivity_W_per_m_K": 4.8, "conductivity_by_axis_W_per_m_K": {"a": 4.3, "b": 4.3, "c": 5.9}, "isotopically_pure_conductivity_W_per_m_K": 4.8, "conductivity_in_100_nm_grains_W_per_m_K": 4.0, "conductivity_by_axis_within_one_100_nm_grain_W_per_m_K": {"a": 3.5, "b": 3.5, "c": 4.8}, "frequency_below_which_heat_is_carried_in_100_nm_grains_cm-1": {"50%": 66, "90%": 223}, "percent_of_heat_by_the_lowest_three_branches_in_100_nm_grains": 82, "lattice_thermal_diffusivity_mm2_per_s": 1.5, "isochoric_heat_capacity_MJ_per_m3_K": 3.17, "heat_carriers": {"median_free_path_nm": 15, "median_speed_km_per_s": 2.8, "median_lifetime_ps": 5.5, "percent_of_heat_capacity_that_carries_half_the_heat": 1.9}, "frequency_below_which_heat_is_carried_cm-1": {"50%": 59, "90%": 206}, "percent_of_heat_by_frequency_cm-1": {"0 to 50": 38, "50 to 100": 45, "100 to 150": 4, "150 to 200": 3, "200 to 250": 5, "250 to 300": 4, "over 300": 2}, "percent_of_heat_by_branch": {"1": 35, "2": 32, "3": 19, "4": 0, "5": 0, "6": 2, "7 to 24": 11}, "modes_that_carry_the_most_heat": [{"branch": 2, "at": "q = (1/11, 0, 0)", "equivalent_wavevectors": 6, "frequency_cm-1": 18, "speed_km_per_s": 3.8, "lifetime_ps": 39, "percent_of_heat": 4.9}, {"branch": 1, "at": "q = (1/11, 0, 0)", "equivalent_wavevectors": 6, "frequency_cm-1": 17, "speed_km_per_s": 3.5, "lifetime_ps": 27, "percent_of_heat": 2.8}, {"branch": 2, "at": "q = (0, 1/11, 1/3)", "equivalent_wavevectors": 6, "frequency_cm-1": 23, "speed_km_per_s": 3.0, "lifetime_ps": 27, "percent_of_heat": 2.1}, {"branch": 3, "at": "q = (1/11, 0, 0)", "equivalent_wavevectors": 6, "frequency_cm-1": 27, "speed_km_per_s": 4.5, "lifetime_ps": 10, "percent_of_heat": 1.8}, {"branch": 3, "at": "q = (1/11, 0, 1/3)", "equivalent_wavevectors": 6, "frequency_cm-1": 43, "speed_km_per_s": 4.0, "lifetime_ps": 9.3, "percent_of_heat": 1.3}, {"branch": 1, "at": "q = (1/11, 0, 1/3)", "equivalent_wavevectors": 6, "frequency_cm-1": 19, "speed_km_per_s": 1.8, "lifetime_ps": 45, "percent_of_heat": 1.3}, {"branch": 1, "at": "q = (0, 1/11, 1/3)", "equivalent_wavevectors": 6, "frequency_cm-1": 21, "speed_km_per_s": 2.5, "lifetime_ps": 24, "percent_of_heat": 1.3}, {"branch": 3, "at": "q = (0, 0, 1/3)", "equivalent_wavevectors": 2, "frequency_cm-1": 32, "speed_km_per_s": 4.0, "lifetime_ps": 20, "percent_of_heat": 1.2}], "heat_capacity_weighted_anharmonic_linewidth_percent_of_frequency": 4.7, "cubic_forces_at_classical_thermal_displacements_percent_of_harmonic": 23, "four_phonon_percent_of_heat_carrying_phonons_scattering": 15, "tunnelling_percent_of_conductivity": 9}, "structure": {"cell": {"a": 4.985, "c": 13.666}, "sites": [["Mg", "3a", 0, 0, 0], ["Pt", "3b", 0, 0, 0.5], ["F", "18f", 0.0056, 0.3627, 0.2494]], "relaxed_in": "r²SCAN", "starting_structure": "a calculated one, made by putting other elements into a structure from the Materials Project or the Crystallography Open Database and relaxing it with the learned potential PET-OMat"}, "ground_state": {"method": "r²SCAN", "program": "dft", "energy_above_hull_meV_per_atom": 0, "magnetic_order": "none"}, "notes_on_the_results": {"notes": ["The conductivity would be 17% higher without four-phonon scattering, and unchanged in the relaxation-time approximation.", "Our own correction for the longest sound waves, which phono3py's mesh samples poorly, gives 8% of the conductivity.", "The grains' walls are taken to scatter every phonon. The conductivity in grains includes 0.44 W/(m K) of tunnelling, which was calculated again with the walls' scattering added to the modes' widths. The values by axis within one grain include tunnelling.", "Tunnelling isn't calculated again for the mean values without four-phonon scattering and with one isotope of each element, but is held at 0.44 W/(m K).", "By the fitted force constants, the lowest optical mode at Γ is 142 cm⁻¹, with 100% of its kinetic energy on F; and the lowest mode of the waves that double the cell, at q = (0, 1/2, 1), is 68 cm⁻¹, with 66% of its kinetic energy on Pt and 28% on F. A mode can be low because its atoms are heavy, so these shares needn't show which atom is held most loosely.", "At 600 K its phonons are strongly damped. Heat then also shifts their frequencies, which is left out, and can change the value by a third or more.", "A separate calculation of its harmonic spectrum, by frozen waves, found no imaginary mode at its own wavevectors."]}, "run_times": {"this_property": ["Drawing of randomly displaced supercells: 2 s on 4 vCPUs (Intel Xeon).", "r²SCAN single point, 174 runs: from 6 s (24 atoms, 9 k-points) to 21 s (40 atoms, 12 k-points) on 4 vCPUs (AMD EPYC), summing to 38 min.", "r²SCAN DFPT permittivity and Born charges with their ground state (8 atoms, 98 k-points, further k-points of its own for the field's response): 12 s on 16 vCPUs (AMD EPYC).", "phono3py and FourPhonon, phonon Boltzmann transport with three-phonon scattering and randomly sampled four-phonon processes, after a fit of force constants to given forces (8 atoms, 1,089 three-phonon q-points): 4.0 min on 16 vCPUs (AMD EPYC).", "Together these used 3.7 vCPU-hours."]}}